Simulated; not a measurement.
{"formula": "Ba2SnSbO6", "space_group": "Fm-3m", "property": "Mössbauer parameters", "of": {"nucleus": "121Sb"}, "method": {"name": "r²SCAN", "program": "dft", "known_error": "In our tests its isomer shifts missed 16 measured ones by 0.5 mm/s on average, and its quadrupole couplings missed 83 measured ones of various elements, three of them Sb's, by 10% in the median."}, "notes": ["The parameters are for atoms at rest. Velocities are for the γ ray of 37.13 keV.", "The isomer shift is against InSb, from the density at the nucleus by a straight line that is fitted to the measured shifts of 16 sites. In our tests that line put InSb itself at +0.47 mm/s, and not at zero. How well it ranks similar crystals hasn't been tested.", "The values leave out spin–orbit coupling."], "caution": "The crystal's structure or ground state is in some doubt; see the notes after the results.", "values": {"sites": {"Sb": {"isomer_shift_mm_per_s": 0.14, "quadrupole_coupling_mm_per_s": 0}}}, "structure": {"cell": {"a": 8.378}, "sites": [["Ba", "8c", 0.25, 0.25, 0.25], ["Sn", "4a", 0, 0, 0], ["Sb", "4b", 0.5, 0.5, 0.5], ["O", "24e", 0.2519, 0, 0]], "relaxed_in": "r²SCAN", "starting_structure": "a calculated one from the Alexandria database"}, "ground_state": {"method": "r²SCAN", "program": "dft", "energy_above_hull_meV_per_atom": 57, "magnetic_order": "none"}, "notes_on_the_results": {"notes": ["By Löwdin's projections, Sb's valence shell holds 1.26 s and 1.74 p electrons. These counts move charge from anions to cations, so they compare only between sites with like neighbours, and to about 0.03 electron. In a few test crystals an s electron was worth about −19 mm/s of shift, and a p electron +1.", "The remaining notes are on the crystal's structure and ground state.", "By the formula's charges, its Sb has a partly filled s shell, so in the real crystal those ions may split into two valences and open a gap. In our tests BaBiO₃, SrBiO₃ and BiO₂ were metals with one Bi site, but had gaps in lower forms with two."]}, "run_times": {"this_property": ["r²SCAN single point with electric field gradients, 2 runs (10 atoms): 7 s (11×11×11 k-mesh) and 9 s (14×14×14 k-mesh) on 4 vCPUs (AMD EPYC).", "r²SCAN single point (10 atoms, 9×9×9 k-mesh): 7 s on 4 vCPUs (AMD EPYC).", "Together these used 92 vCPU-seconds."]}}